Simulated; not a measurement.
{"series": "recombinative desorption, as the face changes (reaction: F* + H* → HF(g); crystal: Ge; cover of the other sites: H; site's atoms: Ge and Sn)", "what_changes": "the face", "about": "These values are gathered from the members' own records, and the series may have further members that aren't given here. A pair of members is compared in the methods that have both. The methods disagree on it if two put it in opposite orders, each by more than any stated margin, and it's otherwise too close to tell if one is within that margin. Signs are counted likewise. A percentage is null where the mean size is within the margin. Agreement between methods doesn't show that they're right.", "quantities": [{"quantity": "the barrier from the lowest earlier minimum on the surface to the saddle, in eV", "methods_and_checks": [{"for": ["(001)-2×1, at the two atoms of one dimer (Ge–F and Sn–H)", "(110), at two bonded surface atoms (Ge–F and Sn–H)"], "about": "Plane-wave PAW DFT on slabs in the DFT code, with no zero-point terms. A learned potential proposed the structures, r²SCAN+rVV10 converged them, and any other method is a single point on those. This sort of step missed our check against measurements. Against 6 measured barriers to the desorption of H₂ from Si, Ge and diamond, and of HCl and HBr from Ge, with zero-point terms added and the lowest of our mechanisms for each, r²SCAN+rVV10 was off by 0.33 eV on average (15% of their mean size), and too high in 4. On the same structures the error was 0.34 eV (15%) in HSE06-D3(BJ), 0.43 eV (19%) in rev-vdW-DF2, 0.49 eV (21%) in RPBE. Of 8 differences over 0.3 eV between those cases, r²SCAN+rVV10 had the right sign in 8, and was off by 0.63 eV (39%) on average. Most of the references rest on desorption peaks with an assumed prefactor, and are uncertain by about 15%. The largest misses, on diamond, are each for one mechanism. RPBE has no dispersion term, so can put a state that dispersion binds, as it does a large adsorbed molecule, far too high. The methods' agreement is therefore also counted without it. A value “on a cluster” is a hybrid's on the slab, corrected to the named method on a cluster that is cut from it, and so isn't independent of that hybrid's."}, {"for": ["(111), at two neighbouring top atoms (Ge–F and Sn–H)"], "about": "Plane-wave PAW DFT on slabs in the DFT code, with no zero-point terms. A learned potential proposed the structures, r²SCAN+rVV10 converged them, and any other method is a single point on those. This sort of step missed our check against measurements. Against 6 measured barriers to the desorption of H₂ from Si, Ge and diamond, and of HCl and HBr from Ge, with zero-point terms added and the lowest of our mechanisms for each, r²SCAN+rVV10 was off by 0.33 eV on average (15% of their mean size), and too high in 4. On the same structures the error was 0.34 eV (15%) in HSE06-D3(BJ), 0.43 eV (19%) in rev-vdW-DF2, 0.49 eV (21%) in RPBE. Of 8 differences over 0.3 eV between those cases, r²SCAN+rVV10 had the right sign in 8, and was off by 0.63 eV (39%) on average. Most of the references rest on desorption peaks with an assumed prefactor, and are uncertain by about 15%. The largest misses, on diamond, are each for one mechanism. RPBE has no dispersion term, so can put a state that dispersion binds, as it does a large adsorbed molecule, far too high. The methods' agreement is therefore also counted without it."}], "members": [{"member": "(001)-2×1, at the two atoms of one dimer (Ge–F and Sn–H)", "r²SCAN+rVV10": 1.67, "HSE06-D3(BJ)": 1.76, "rev-vdW-DF2": 1.43, "RPBE": 1.53, "ωB97M-V on a cluster": 1.93}, {"member": "(110), at two bonded surface atoms (Ge–F and Sn–H)", "r²SCAN+rVV10": 1.95, "CCSD(T) on a cluster": 2.18, "HSE06-D3(BJ)": 2.05, "rev-vdW-DF2": 1.73, "RPBE": 1.82, "ωB97M-V on a cluster": 2.22}, {"member": "(111), at two neighbouring top atoms (Ge–F and Sn–H)", "r²SCAN+rVV10": 1.56, "HSE06-D3(BJ)": 1.68, "rev-vdW-DF2": 1.27, "RPBE": 1.36}], "agreement": {"margin": 0.03, "all methods but RPBE and ωB97M-V on a cluster and CCSD(T) on a cluster": {"on_each_member's_sign": {"agree": 3, "disagree": 0}, "on_each_pair's_order": {"agree": 3, "disagree": 0}}, "all methods": {"on_each_member's_sign": {"agree": 3, "disagree": 0}, "on_each_pair's_order": {"agree": 3, "disagree": 0}}, "HSE06-D3(BJ) against r²SCAN+rVV10": {"on_each_member's_sign": {"agree": 3, "disagree": 0}, "on_each_pair's_order": {"agree": 3, "disagree": 0}, "mean_difference": 0.103, "mean_absolute_difference_as_percent_of_the_mean_size": 6.0, "mean_absolute_difference_in_changes_between_members_as_percent_of_their_mean_size": 7.7}, "rev-vdW-DF2 against r²SCAN+rVV10": {"on_each_member's_sign": {"agree": 3, "disagree": 0}, "on_each_pair's_order": {"agree": 3, "disagree": 0}, "mean_difference": -0.25, "mean_absolute_difference_as_percent_of_the_mean_size": 14.5, "mean_absolute_difference_in_changes_between_members_as_percent_of_their_mean_size": 17.9}, "RPBE against r²SCAN+rVV10": {"on_each_member's_sign": {"agree": 3, "disagree": 0}, "on_each_pair's_order": {"agree": 3, "disagree": 0}, "mean_difference": -0.157, "mean_absolute_difference_as_percent_of_the_mean_size": 9.1, "mean_absolute_difference_in_changes_between_members_as_percent_of_their_mean_size": 17.9}, "ωB97M-V on a cluster against r²SCAN+rVV10": {"on_each_member's_sign": {"agree": 2, "disagree": 0}, "on_each_pair's_order": {"agree": 1, "disagree": 0}, "mean_difference": 0.265, "mean_absolute_difference_as_percent_of_the_mean_size": 14.6, "mean_absolute_difference_in_changes_between_members_as_percent_of_their_mean_size": 3.6}}}, {"quantity": "the largest rise on the whole way from the reactants to the products, any desorption included, in eV", "methods_and_checks": [{"for": ["(001)-2×1, at the two atoms of one dimer (Ge–F and Sn–H)", "(110), at two bonded surface atoms (Ge–F and Sn–H)"], "about": "Plane-wave PAW DFT on slabs in the DFT code, with no zero-point terms. A learned potential proposed the structures, r²SCAN+rVV10 converged them, and any other method is a single point on those. This sort of step missed our check against measurements. Against 6 measured barriers to the desorption of H₂ from Si, Ge and diamond, and of HCl and HBr from Ge, with zero-point terms added and the lowest of our mechanisms for each, r²SCAN+rVV10 was off by 0.33 eV on average (15% of their mean size), and too high in 4. On the same structures the error was 0.34 eV (15%) in HSE06-D3(BJ), 0.43 eV (19%) in rev-vdW-DF2, 0.49 eV (21%) in RPBE. Of 8 differences over 0.3 eV between those cases, r²SCAN+rVV10 had the right sign in 8, and was off by 0.63 eV (39%) on average. Most of the references rest on desorption peaks with an assumed prefactor, and are uncertain by about 15%. The largest misses, on diamond, are each for one mechanism. RPBE has no dispersion term, so can put a state that dispersion binds, as it does a large adsorbed molecule, far too high. The methods' agreement is therefore also counted without it. A value “on a cluster” is a hybrid's on the slab, corrected to the named method on a cluster that is cut from it, and so isn't independent of that hybrid's."}, {"for": ["(111), at two neighbouring top atoms (Ge–F and Sn–H)"], "about": "Plane-wave PAW DFT on slabs in the DFT code, with no zero-point terms. A learned potential proposed the structures, r²SCAN+rVV10 converged them, and any other method is a single point on those. This sort of step missed our check against measurements. Against 6 measured barriers to the desorption of H₂ from Si, Ge and diamond, and of HCl and HBr from Ge, with zero-point terms added and the lowest of our mechanisms for each, r²SCAN+rVV10 was off by 0.33 eV on average (15% of their mean size), and too high in 4. On the same structures the error was 0.34 eV (15%) in HSE06-D3(BJ), 0.43 eV (19%) in rev-vdW-DF2, 0.49 eV (21%) in RPBE. Of 8 differences over 0.3 eV between those cases, r²SCAN+rVV10 had the right sign in 8, and was off by 0.63 eV (39%) on average. Most of the references rest on desorption peaks with an assumed prefactor, and are uncertain by about 15%. The largest misses, on diamond, are each for one mechanism. RPBE has no dispersion term, so can put a state that dispersion binds, as it does a large adsorbed molecule, far too high. The methods' agreement is therefore also counted without it."}], "members": [{"member": "(001)-2×1, at the two atoms of one dimer (Ge–F and Sn–H)", "r²SCAN+rVV10": 1.67, "HSE06-D3(BJ)": 1.76, "rev-vdW-DF2": 1.43, "RPBE": 1.53, "ωB97M-V on a cluster": 1.93}, {"member": "(110), at two bonded surface atoms (Ge–F and Sn–H)", "r²SCAN+rVV10": 1.95, "CCSD(T) on a cluster": 2.18, "HSE06-D3(BJ)": 2.05, "rev-vdW-DF2": 1.73, "RPBE": 1.82, "ωB97M-V on a cluster": 2.22}, {"member": "(111), at two neighbouring top atoms (Ge–F and Sn–H)", "r²SCAN+rVV10": 1.64, "HSE06-D3(BJ)": 1.68, "rev-vdW-DF2": 1.27, "RPBE": 1.36}], "agreement": {"margin": 0.03, "all methods but RPBE and ωB97M-V on a cluster and CCSD(T) on a cluster": {"on_each_member's_sign": {"agree": 3, "disagree": 0}, "on_each_pair's_order": {"agree": 2, "disagree": 0, "too_close_to_tell": 1}}, "all methods": {"on_each_member's_sign": {"agree": 3, "disagree": 0}, "on_each_pair's_order": {"agree": 2, "disagree": 0, "too_close_to_tell": 1}}, "HSE06-D3(BJ) against r²SCAN+rVV10": {"on_each_member's_sign": {"agree": 3, "disagree": 0}, "on_each_pair's_order": {"agree": 2, "disagree": 0, "too_close_to_tell": 1}, "mean_difference": 0.0767, "mean_absolute_difference_as_percent_of_the_mean_size": 4.4, "mean_absolute_difference_in_changes_between_members_as_percent_of_their_mean_size": 19.4}, "rev-vdW-DF2 against r²SCAN+rVV10": {"on_each_member's_sign": {"agree": 3, "disagree": 0}, "on_each_pair's_order": {"agree": 2, "disagree": 0, "too_close_to_tell": 1}, "mean_difference": -0.277, "mean_absolute_difference_as_percent_of_the_mean_size": 15.8, "mean_absolute_difference_in_changes_between_members_as_percent_of_their_mean_size": 48.4}, "RPBE against r²SCAN+rVV10": {"on_each_member's_sign": {"agree": 3, "disagree": 0}, "on_each_pair's_order": {"agree": 2, "disagree": 0, "too_close_to_tell": 1}, "mean_difference": -0.183, "mean_absolute_difference_as_percent_of_the_mean_size": 10.5, "mean_absolute_difference_in_changes_between_members_as_percent_of_their_mean_size": 48.4}, "ωB97M-V on a cluster against r²SCAN+rVV10": {"on_each_member's_sign": {"agree": 2, "disagree": 0}, "on_each_pair's_order": {"agree": 1, "disagree": 0}, "mean_difference": 0.265, "mean_absolute_difference_as_percent_of_the_mean_size": 14.6, "mean_absolute_difference_in_changes_between_members_as_percent_of_their_mean_size": 3.6}}}, {"quantity": "the reaction energy, in eV", "methods_and_checks": [{"for": ["(001)-2×1, at the two atoms of one dimer (Ge–F and Sn–H)", "(110), at two bonded surface atoms (Ge–F and Sn–H)"], "about": "Plane-wave PAW DFT on slabs in the DFT code, with no zero-point terms. A learned potential proposed the structures, r²SCAN+rVV10 converged them, and any other method is a single point on those. This sort of step missed our check against measurements. Against 6 measured barriers to the desorption of H₂ from Si, Ge and diamond, and of HCl and HBr from Ge, with zero-point terms added and the lowest of our mechanisms for each, r²SCAN+rVV10 was off by 0.33 eV on average (15% of their mean size), and too high in 4. On the same structures the error was 0.34 eV (15%) in HSE06-D3(BJ), 0.43 eV (19%) in rev-vdW-DF2, 0.49 eV (21%) in RPBE. Of 8 differences over 0.3 eV between those cases, r²SCAN+rVV10 had the right sign in 8, and was off by 0.63 eV (39%) on average. Most of the references rest on desorption peaks with an assumed prefactor, and are uncertain by about 15%. The largest misses, on diamond, are each for one mechanism. RPBE has no dispersion term, so can put a state that dispersion binds, as it does a large adsorbed molecule, far too high. The methods' agreement is therefore also counted without it. A value “on a cluster” is a hybrid's on the slab, corrected to the named method on a cluster that is cut from it, and so isn't independent of that hybrid's."}, {"for": ["(111), at two neighbouring top atoms (Ge–F and Sn–H)"], "about": "Plane-wave PAW DFT on slabs in the DFT code, with no zero-point terms. A learned potential proposed the structures, r²SCAN+rVV10 converged them, and any other method is a single point on those. This sort of step missed our check against measurements. Against 6 measured barriers to the desorption of H₂ from Si, Ge and diamond, and of HCl and HBr from Ge, with zero-point terms added and the lowest of our mechanisms for each, r²SCAN+rVV10 was off by 0.33 eV on average (15% of their mean size), and too high in 4. On the same structures the error was 0.34 eV (15%) in HSE06-D3(BJ), 0.43 eV (19%) in rev-vdW-DF2, 0.49 eV (21%) in RPBE. Of 8 differences over 0.3 eV between those cases, r²SCAN+rVV10 had the right sign in 8, and was off by 0.63 eV (39%) on average. Most of the references rest on desorption peaks with an assumed prefactor, and are uncertain by about 15%. The largest misses, on diamond, are each for one mechanism. RPBE has no dispersion term, so can put a state that dispersion binds, as it does a large adsorbed molecule, far too high. The methods' agreement is therefore also counted without it."}], "members": [{"member": "(001)-2×1, at the two atoms of one dimer (Ge–F and Sn–H)", "r²SCAN+rVV10": 1.4, "HSE06-D3(BJ)": 1.23, "rev-vdW-DF2": 1.0, "RPBE": 0.8, "ωB97M-V on a cluster": 1.43}, {"member": "(110), at two bonded surface atoms (Ge–F and Sn–H)", "r²SCAN+rVV10": 1.37, "CCSD(T) on a cluster": 1.24, "HSE06-D3(BJ)": 1.23, "rev-vdW-DF2": 0.96, "RPBE": 0.71, "ωB97M-V on a cluster": 1.43}, {"member": "(111), at two neighbouring top atoms (Ge–F and Sn–H)", "r²SCAN+rVV10": 1.64, "HSE06-D3(BJ)": 1.52, "rev-vdW-DF2": 1.18, "RPBE": 0.97}], "agreement": {"margin": 0.03, "all methods but RPBE and ωB97M-V on a cluster and CCSD(T) on a cluster": {"on_each_member's_sign": {"agree": 3, "disagree": 0}, "on_each_pair's_order": {"agree": 2, "disagree": 0, "too_close_to_tell": 1}}, "all methods": {"on_each_member's_sign": {"agree": 3, "disagree": 0}, "on_each_pair's_order": {"agree": 2, "disagree": 0, "too_close_to_tell": 1}}, "HSE06-D3(BJ) against r²SCAN+rVV10": {"on_each_member's_sign": {"agree": 3, "disagree": 0}, "on_each_pair's_order": {"agree": 2, "disagree": 0, "too_close_to_tell": 1}, "mean_difference": -0.143, "mean_absolute_difference_as_percent_of_the_mean_size": 9.8, "mean_absolute_difference_in_changes_between_members_as_percent_of_their_mean_size": 18.5}, "rev-vdW-DF2 against r²SCAN+rVV10": {"on_each_member's_sign": {"agree": 3, "disagree": 0}, "on_each_pair's_order": {"agree": 2, "disagree": 0, "too_close_to_tell": 1}, "mean_difference": -0.423, "mean_absolute_difference_as_percent_of_the_mean_size": 28.8, "mean_absolute_difference_in_changes_between_members_as_percent_of_their_mean_size": 22.2}, "RPBE against r²SCAN+rVV10": {"on_each_member's_sign": {"agree": 3, "disagree": 0}, "on_each_pair's_order": {"agree": 2, "disagree": 0, "too_close_to_tell": 1}, "mean_difference": -0.643, "mean_absolute_difference_as_percent_of_the_mean_size": 43.8, "mean_absolute_difference_in_changes_between_members_as_percent_of_their_mean_size": 25.9}, "ωB97M-V on a cluster against r²SCAN+rVV10": {"on_each_member's_sign": {"agree": 2, "disagree": 0}, "on_each_pair's_order": {"agree": 0, "disagree": 0, "too_close_to_tell": 1}, "mean_difference": 0.045, "mean_absolute_difference_as_percent_of_the_mean_size": 3.2, "mean_absolute_difference_in_changes_between_members_as_percent_of_their_mean_size": null}}}]}